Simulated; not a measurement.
{"formula": "CsErP2O7", "space_group": "P2_1/c", "property": "effective masses", "method": {"name": "r²SCAN without spin–orbit coupling or phonons, as the bare bands' conductivity masses, averaged over each edge's carriers at 300 K", "program": "Our DFT code and BoltzTraP2 26.3.1"}, "notes": ["A carrier's mass is the harmonic mean over directions.", "The distance to the next band is the least at one k-point, among the states within 0.1 eV of the edge.", "A density-of-states mass gives the effective density of states at 300 K, and can lie under the conductivity mass where a band isn't parabolic.", "Real 4f levels, which are left out, can lie within the gap, and then take the place of a band edge.", "Coordinates of k are in the reciprocal axes of the conventional cell.", "The remaining notes are on the crystal's structure and ground state.", "Er is calculated as trivalent, with its 4f electrons held in the core, so their moment and levels are left out. Its PAW file is pslibrary's, regenerated with an added f projector that was set by agreement with VASP.", "The gap in r²SCAN is usually too narrow, but the 4f levels that are left out, above all Pr's and Tb's, can really lie inside a wide gap, and make the real one narrower still."], "caution": "Some of these results are doubtful; see the notes after them.", "structure": {"cell": {"a": 7.912, "b": 10.836, "c": 8.769, "beta": 104.43}, "sites": [["Cs", "4e", 0.1972, 0.19, 0.0528], ["Er", "4e", 0.2368, 0.5993, 0.2545], ["P", "4e", 0.1309, 0.5966, 0.8236], ["P", "4e", 0.4255, 0.6299, 0.6834], ["O", "4e", 0.0024, 0.503, 0.73], ["O", "4e", 0.0856, 0.7268, 0.761], ["O", "4e", 0.1512, 0.5869, 0.9985], ["O", "4e", 0.3185, 0.5606, 0.7941], ["O", "4e", 0.3255, 0.6052, 0.5151], ["O", "4e", 0.3956, 0.0701, 0.773], ["O", "4e", 0.4374, 0.7344, 0.2279]], "relaxed_in": "r²SCAN", "starting_structure": "a calculated one from the Materials Project"}, "values": {"electron_mass_mₑ": 0.51, "electron_masses_by_direction_mₑ": {"along [10−1]": 0.48, "along b": 0.5, "at 6° from [101]": 0.54}, "electron_density_of_states_mass_mₑ": 0.5, "effective_density_of_conduction_states_at_300_K_per_cm3": 8.9e+18, "conduction_bottom_at": "Γ", "distance_to_the_next_conduction_band_eV": 0.97, "hole_mass_mₑ": 13, "hole_masses_by_direction_mₑ": {"along b": 8.8, "at 9° from the normal to the ab plane": 11, "at 9° from a": 39}, "hole_density_of_states_mass_mₑ": 11, "effective_density_of_valence_states_at_300_K_per_cm3": 8.9e+20, "valence_top_at": "zone-boundary point k = (0.5, 0, 0)", "distance_to_the_next_valence_band_eV": 0.0}, "ground_state": {"method": "r²SCAN", "program": "our DFT code", "energy_above_hull_meV_per_atom": 0, "magnetic_order_without_4f_moments": "none"}, "notes_on_the_results": {"on_the_method": {"known_error": "We have no test on bands as narrow as its holes', whose masses depend strongly on the functional, and whose real carriers often hop as small polarons."}}, "run_times": {"this_property": ["Our DFT code, r²SCAN single point with band energies, 7 runs (44 atoms, 16 k-points): from 13 s (bands at 1 k-point) to 1.9 min (bands at 320 k-points) on 16 vCPUs (AMD EPYC), summing to 7.1 min.", "BoltzTraP2, band interpolation and Boltzmann transport (44 atoms, 11 bands, 433 irreducible k-points): 12 s on 4 vCPUs (AMD EPYC).", "Together these used 1.9 vCPU-hours."]}}